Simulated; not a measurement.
{"material": "amorphous Si₁₀Ge₇Se₈₃", "family": "selector and phase-change alloys", "design": {"base": "Se", "second": "Ge", "second_percent": 7, "third": "Si", "third_percent": 10, "fourth": null, "fourth_percent": 0}, "nominal_atomic_percent": {"Ge": 7.0, "Se": 83.0, "Si": 10.0}, "method": "A learned potential (a NEP) cooled 6 melts of about 100 atoms (starting temperature 1200 K) at 0.7 K/ps, under 0.3 GPa, and another, PET-MAD, annealed them. r²SCAN+rVV10 then relaxed each glass's atoms and volume at 0 K. The melts were cooled under a load, which was chosen to bring six trial glasses near their measured densities. So fast a quench leaves more disorder than a real glass has, and the composition may really crystallise or unmix. VASP then calculated the cells in r²SCAN+rVV10 at one k-point, without spin. A cell counts as relaxed if no force is over 0.15 eV/Å. A learned potential proposes how the ions follow a strain or a field, and directions in which it slides are pinned. That can leave one cell's modulus a fifth too high. The moduli are Voigt's averages, an upper bound. Neighbours are counted within 0.4 Å of the sum of their covalent radii but not across four-membered rings, and their means are over the atoms. The mean bond length averages each kind of bond's median. The formation energy is from the elements' crystals and molecules, whose runs had their own cutoff and k-meshes, with no correction. The electrons' responses are plain r²SCAN's. The spectrum is of independent electrons on a finer mesh, with the empty bands raised by HSE06's shift. Tauc's line is fitted where α is 100,000 to 400,000 per cm. The index is at 1550 nm, from that spectrum alone. The index leaves out the defects' absorption, below the Tauc gap or under 0.25 eV in r²SCAN. A nearly gapless cell's index can be a fifth from the others'.", "check_against_measurements": {"summary": "Against measurements on chalcogenide films and glasses, this method's mean error, and its root-mean-square error in a change, were: density 3% low and 4% (32 cases, and 1 with no value); Young's modulus 14% low and 20% (32 cases); index 7% high and 11% (18 cases); dielectric constant κ 4% high and 24% (8 cases, and 2 with no value); Tauc gap 22% low and 29% (27 cases). Over amorphous materials of all sorts, they were 1% high and 2% for 50 bond lengths, and 1% high and 13% for 53 coordination numbers. Between like materials the Tauc gap did no better than predicting no change. There were too few cases to judge dielectric constant κ. No formation energy or thermal conductivity was compared.", "properties": {"density": {"bar": "met", "least_change_taken_as_resolved": "10%"}, "Young's modulus": {"bar": "missed, with an error in a change of 20%, against a bar of 13% and 44% for predicting no change", "least_change_taken_as_resolved": "22%"}, "refractive index": {"bar": "missed, with an error in a change of 11%, against a bar of 3.5% and 22% for predicting no change", "least_change_taken_as_resolved": "13%"}, "mean bond length": {"bar": "missed, with an error in a change of 2.7% among films, against a bar of 2% and 22% for predicting no change", "least_change_taken_as_resolved": "4%"}, "mean coordination number": {"bar": "missed, with an error in a change of 13% (15% among films), against a bar of 10% and 69% for predicting no change", "least_change_taken_as_resolved": "17%"}}, "failed": {"Tauc gap, between like materials": "an error in a change of 29%, against a bar of 9% and 24% for predicting no change"}}, "remarks": ["Tauc's line is fitted to the cells' mean r²SCAN spectrum of independent electrons, raised by that much, where α is 100,000 to 400,000 cm⁻¹."], "density_g_per_cm3": {"mean": 3.967, "standard_error": 0.042, "cells": 6}, "youngs_modulus_gpa": {"mean": 12.022, "standard_error": 1.135, "cells": 6}, "refractive_index": {"mean": 2.376, "standard_error": 0.015, "cells": 4}, "static_dielectric_constant": {"mean": 6.929, "standard_error": 0.15, "cells": 4}, "tauc_gap_ev": {"mean": 1.726, "standard_error": 0.059, "cells": 4}, "mean_coordination": {"mean": 2.343, "standard_error": 0.003, "cells": 6}, "mean_bond_length_angstrom": {"mean": 2.342, "standard_error": 0.001, "cells": 6}, "formation_energy_ev_per_atom": {"mean": -0.125, "standard_error": 0.004, "cells": 6}, "reuss_lower_bound_on_youngs_modulus_gpa": 10.351, "neighbours": {"Ge": {"Se": {"number": 4.0, "median_distance_angstrom": 2.385}}, "Se": {"Ge": {"number": 0.337, "median_distance_angstrom": 2.385}, "Se": {"number": 1.185, "median_distance_angstrom": 2.361}, "Si": {"number": 0.482, "median_distance_angstrom": 2.29}}, "Si": {"Se": {"number": 4.0, "median_distance_angstrom": 2.29}}}, "spectrum": {"note": "Near and below the gap it includes the defect states that so fast a quench leaves.", "photon_energy_ev": [0.7, 1.2, 1.7, 2.2, 2.7, 3.2, 3.7, 4.2, 4.7], "epsilon_2": [0.0, 0.0, 0.001, 0.58, 2.622, 4.197, 5.344, 5.706, 5.39]}, "notes_on_the_results": {"remarks": ["HSE06's highest filled and lowest empty levels at Γ, which may be a defect's, lie 1.89, 1.87, 2.35, 2.12 eV apart in the cells. It puts the six levels on each side of the gap 0.66 eV further apart, on average, than r²SCAN does.", "The cells' own indices are 2.387, 2.373, 2.334, 2.407, and those cells' mean density is 3.937 g/cm³."]}, "run_times": ["melt and quench on a learned NEP in LAMMPS, and an anneal on PET-MAD-S 1.6, 6 runs (100 atoms): 1,107 to 1,192 s each on 4 vCPUs (AMD EPYC).", "r²SCAN+rVV10 relaxation in VASP, 6 runs (100 atoms): 526 to 2,785 s each on 16 vCPUs (AMD EPYC, Intel Xeon).", "r²SCAN response to a field in VASP, 4 runs (100 atoms): 1,369 to 2,856 s each on 16 vCPUs (AMD EPYC, Intel Xeon).", "r²SCAN+rVV10 force constants in VASP, 4 runs (100 atoms): 546 to 758 s each on 16 vCPUs (AMD EPYC).", "r²SCAN+rVV10 elastic constants in VASP, 6 runs (100 atoms): 775 to 1,656 s each on 16 vCPUs (AMD EPYC).", "HSE06 levels in VASP, 4 runs (100 atoms): 158 to 520 s each on 16 vCPUs (AMD EPYC, Intel Xeon).", "r²SCAN optical spectrum in VASP, 4 runs (100 atoms): 701 to 954 s each on 16 vCPUs (AMD EPYC, Intel Xeon)."]}